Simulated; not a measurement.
{"formula": "MoSeBr", "space_group": "F-43m", "property": "band gap", "method": {"name": "HSE06, without phonons or spin–orbit coupling, but for the values that name the coupling", "program": "dft", "known_error": "We have no test on such crystals, and in our tests on other compounds of early transition metals HSE06 was usually wider than the measured gap, mostly an edge of absorption, by 0.4 to 1.0 eV."}, "structure": {"cell": {"a": 10.239}, "sites": [["Mo", "16e", 0.0979, 0.0979, 0.0979], ["Se", "16e", 0.8642, 0.8642, 0.8642], ["Br", "16e", 0.3695, 0.3695, 0.3695]], "relaxed_in": "r²SCAN", "starting_structure": "a calculated one from the Alexandria database"}, "values": {"band_gap_eV": 1.69, "gap_type": "direct", "valence_top_at": "X", "conduction_bottom_at": "X", "least_direct_gap_eV": 1.69, "band_gap_with_spin_orbit_eV": 1.62}, "ground_state": {"method": "r²SCAN", "program": "dft", "energy_above_hull_meV_per_atom": 30, "band_gap_eV": 1.02, "magnetic_order": "none"}, "notes_on_the_results": {"notes": ["The gap with spin–orbit coupling is HSE06's, less the 0.07 eV that the coupling takes from the gap in r²SCAN on this structure."]}, "run_times": {"this_property": ["HSE06 single point (12 atoms, 4×4×4 k-mesh): 13 s on 16 vCPUs (AMD EPYC).", "r²SCAN+SOC single point with band energies (12 atoms, 4×4×4 k-mesh, with a search for the band edges over many further k-points): 46 s on 16 vCPUs (Intel Xeon).", "Together these used 16 vCPU-minutes.", "Of these, the runs added for a study of the band edges with spin–orbit coupling (methods run: r²SCAN+SOC) used 12 vCPU-minutes.", "A calculation may also rest on runs that weren't added for it."]}}